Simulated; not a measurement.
{"formula": "C10H8O6Zn", "space_group": "C2/c", "property": "phonon spectrum", "method": {"name": "harmonic phonons by finite displacements in r²SCAN+rVV10", "program": "The DFT code for the forces and phonopy 4.13 for the interpolation, with our own scripts for the force constants and sums", "known_error": "In our tests of r²SCAN on insulators without moments, the highest optical frequency at Γ, without any longitudinal shift, was typically 1.3% from the measured one (91 crystals) and the entropy at 298 K 1.2% (62), with nine in ten within about 6 and 4%, but one soft polar mode was 30% too low."}, "notes": ["The force constants are from frozen waves at 6 distinct wavevectors, on a superlattice that is at least 14 Å across.", "The LO–TO splitting is from Born charges and ε∞ found by perturbation theory with r²SCAN.", "The sums over the modes are given whether or not the crystal survives to each temperature, and leave out anharmonicity and thermal expansion.", "An instability between the calculated wavevectors could be missed, as could a weak one to a uniform strain.", "The Debye temperature is that of a Debye spectrum with the same mean frequency, and can lie far from the usual one, which rests on the sound waves.", "Wavevectors q are in the reciprocal axes of the conventional cell.", "The remaining notes are on the crystal's structure and ground state.", "The gap in r²SCAN+rVV10 is typically 20 to 30% too narrow, by our tests."], "caution": "Some of these results are doubtful; see the notes after them.", "structure": {"cell": {"a": 16.44, "b": 8.464, "c": 7.261, "beta": 97.66}, "sites": [["Zn", "4e", 0, 0.0859, 0.25], ["H", "8f", 0.0524, 0.3965, 0.018], ["H", "8f", 0.1393, 0.5078, 0.122], ["H", "8f", 0.1533, 0.3256, 0.0046], ["H", "8f", 0.24, 0.0989, 0.7852], ["C", "8f", 0.0965, 0.128, 0.5945], ["C", "8f", 0.1145, 0.3898, 0.0905], ["C", "8f", 0.1741, 0.1936, 0.5405], ["C", "8f", 0.178, 0.2791, 0.3752], ["C", "8f", 0.2461, 0.1662, 0.6613], ["O", "8f", 0.0278, 0.1641, 0.5037], ["O", "8f", 0.1024, 0.0375, 0.7337], ["O", "8f", 0.1077, 0.3055, 0.2583]], "relaxed_in": "r²SCAN+rVV10", "starting_structure": "a measured one from the Crystallography Open Database"}, "values": {"has_imaginary_modes": null, "highest_frequency_cm-1": 3210, "optical_frequencies_at_gamma_cm-1": [53, 56, 64, 74, 87, 89, 96, 107, 113, 118, 118, 126, 133, 139, 139, 147, 159, 161, 165, 167, 172, 187, 198, 201, 215, 229, 231, 240, 251, 257, 273, 282, 285, 289, 289, 316, 331, 342, 345, 353, 363, 389, 398, 430, 436, 439, 443, 465, 467, 469, 472, 475, 480, 511, 515, 600, 608, 626, 628, 690, 691, 704, 704, 721, 722, 766, 769, 814, 814, 818, 820, 820, 821, 876, 877, 899, 905, 915, 915, 1001, 1002, 1039, 1039, 1090, 1091, 1151, 1151, 1166, 1166, 1167, 1168, 1203, 1205, 1206, 1206, 1223, 1223, 1273, 1273, 1291, 1292, 1338, 1340, 1385, 1385, 1417, 1420, 1421, 1428, 1462, 1462, 1463, 1465, 1473, 1473, 1475, 1477, 1485, 1490, 1492, 1492, 1507, 1509, 1527, 1554, 1569, 1594, 1599, 1610, 1642, 1643, 3003, 3004, 3004, 3004, 3086, 3086, 3086, 3087, 3170, 3170, 3170, 3170, 3208, 3208, 3210, 3210], "frequencies_at_zone_boundary_cm-1": {"q = (1, 0, 0)": [24, 36, 39, 46, 56, 60, 70, 75, 87, 100, 103, 114, 118, 119, 126, 130, 136, 139, 154, 158, 160, 165, 182, 186, 195, 201, 202, 202, 223, 238, 240, 246, 260, 273, 273, 277, 298, 298, 316, 327, 345, 351, 353, 355, 391, 399, 428, 434, 437, 448, 465, 470, 470, 475, 475, 479, 512, 519, 600, 604, 626, 626, 691, 693, 702, 703, 723, 723, 766, 777, 813, 815, 818, 819, 821, 822, 873, 877, 899, 905, 915, 915, 1001, 1003, 1039, 1040, 1089, 1091, 1151, 1152, 1166, 1167, 1167, 1167, 1204, 1204, 1204, 1206, 1225, 1228, 1272, 1273, 1288, 1290, 1341, 1352, 1383, 1387, 1416, 1417, 1424, 1449, 1462, 1464, 1464, 1466, 1472, 1473, 1476, 1481, 1486, 1488, 1489, 1496, 1507, 1509, 1553, 1555, 1563, 1582, 1599, 1610, 1643, 1651, 3003, 3003, 3004, 3004, 3086, 3086, 3086, 3087, 3169, 3170, 3170, 3170, 3208, 3208, 3210, 3210], "q = (1/2, 1/2, 1/2)": [26, 31, 42, 54, 56, 70, 74, 80, 90, 96, 97, 104, 116, 119, 122, 131, 138, 146, 147, 159, 161, 165, 169, 177, 196, 199, 204, 207, 225, 236, 246, 248, 265, 268, 274, 285, 286, 299, 318, 328, 345, 349, 351, 360, 394, 394, 432, 436, 440, 443, 465, 469, 469, 470, 477, 480, 512, 517, 602, 605, 626, 628, 689, 693, 702, 704, 721, 723, 768, 769, 813, 813, 818, 820, 821, 825, 874, 879, 899, 900, 918, 918, 1002, 1002, 1039, 1040, 1090, 1092, 1151, 1151, 1166, 1166, 1167, 1167, 1204, 1205, 1206, 1207, 1225, 1229, 1272, 1273, 1291, 1296, 1339, 1348, 1384, 1385, 1416, 1418, 1423, 1426, 1462, 1463, 1465, 1465, 1473, 1473, 1475, 1478, 1486, 1487, 1490, 1491, 1509, 1510, 1541, 1563, 1564, 1595, 1605, 1610, 1643, 1651, 3003, 3004, 3004, 3005, 3086, 3086, 3086, 3087, 3170, 3170, 3170, 3170, 3208, 3208, 3210, 3210], "q = (0, 0, 1/2)": [29, 29, 45, 45, 68, 68, 80, 80, 100, 100, 102, 102, 115, 115, 121, 121, 147, 147, 149, 149, 162, 162, 173, 173, 189, 189, 209, 209, 231, 231, 248, 248, 265, 265, 276, 276, 297, 297, 325, 325, 344, 344, 357, 357, 396, 396, 435, 435, 441, 441, 466, 466, 469, 469, 479, 479, 513, 513, 605, 605, 628, 628, 690, 690, 704, 704, 722, 722, 767, 767, 813, 813, 818, 818, 823, 823, 877, 877, 899, 899, 918, 918, 1001, 1001, 1041, 1041, 1091, 1091, 1151, 1151, 1166, 1166, 1167, 1167, 1205, 1205, 1206, 1206, 1230, 1230, 1273, 1273, 1293, 1293, 1341, 1341, 1385, 1385, 1418, 1418, 1424, 1424, 1463, 1463, 1465, 1465, 1473, 1473, 1476, 1476, 1487, 1487, 1490, 1490, 1510, 1510, 1541, 1541, 1594, 1594, 1612, 1612, 1644, 1644, 3003, 3003, 3005, 3005, 3086, 3086, 3087, 3087, 3170, 3170, 3170, 3170, 3208, 3208, 3210, 3210], "q = (1/2, 1/2, 0)": [32, 36, 36, 55, 67, 69, 72, 88, 94, 96, 100, 103, 114, 122, 122, 128, 134, 141, 151, 152, 164, 165, 175, 177, 197, 198, 204, 205, 230, 237, 242, 251, 264, 265, 273, 286, 287, 297, 322, 326, 345, 347, 352, 360, 390, 399, 432, 434, 441, 442, 465, 469, 471, 471, 478, 478, 513, 515, 602, 604, 626, 627, 690, 692, 702, 704, 722, 723, 768, 772, 814, 815, 819, 820, 820, 822, 875, 876, 902, 902, 916, 916, 1002, 1002, 1040, 1041, 1090, 1090, 1151, 1151, 1166, 1166, 1167, 1168, 1203, 1204, 1206, 1206, 1224, 1227, 1273, 1273, 1290, 1290, 1339, 1350, 1385, 1385, 1417, 1421, 1422, 1437, 1462, 1463, 1464, 1464, 1471, 1475, 1475, 1478, 1487, 1489, 1490, 1491, 1508, 1508, 1536, 1552, 1572, 1589, 1597, 1614, 1642, 1649, 3003, 3004, 3004, 3004, 3086, 3086, 3086, 3087, 3170, 3170, 3170, 3170, 3208, 3208, 3209, 3209], "q = (1, 0, 1/2)": [33, 33, 54, 54, 69, 69, 83, 83, 92, 92, 94, 94, 110, 110, 124, 124, 139, 139, 149, 149, 175, 175, 179, 179, 194, 194, 206, 206, 228, 228, 248, 248, 267, 267, 285, 285, 288, 288, 322, 322, 348, 348, 356, 356, 392, 392, 433, 433, 442, 442, 468, 468, 471, 471, 478, 478, 515, 515, 602, 602, 626, 626, 692, 692, 702, 702, 722, 722, 770, 770, 813, 813, 820, 820, 823, 823, 876, 876, 899, 899, 918, 918, 1002, 1002, 1040, 1040, 1091, 1091, 1151, 1151, 1166, 1166, 1167, 1167, 1204, 1204, 1207, 1207, 1225, 1225, 1273, 1273, 1294, 1294, 1347, 1347, 1385, 1385, 1417, 1417, 1427, 1427, 1462, 1462, 1465, 1465, 1473, 1473, 1478, 1478, 1486, 1486, 1490, 1490, 1510, 1510, 1555, 1555, 1571, 1571, 1607, 1607, 1651, 1651, 3003, 3003, 3004, 3004, 3086, 3086, 3087, 3087, 3170, 3170, 3170, 3170, 3208, 3208, 3210, 3210]}, "dispersion_cm-1": {"(ζ, 0, 0)": {"ζ = 0": [0, 0, 0, 53, 56, 64, 74, 87, 89, 96, 107, 117, 118, 119, 126, 133, 139, "…", 3170, 3170, 3208, 3208, 3209, 3210], "ζ = 1/2*": [20, 23, 32, 43, 57, 68, 79, 86, 91, 98, 103, 104, 109, 124, 128, "…", 3170, 3170, 3208, 3208, 3209, 3210], "ζ = 1": [24, 36, 39, 46, 56, 60, 70, 75, 87, 100, 103, 114, 118, 119, 126, "…", 3170, 3170, 3208, 3208, 3209, 3210]}, "(0, ζ, 0)": {"ζ = 0": [0, 0, 0, 53, 56, 64, 74, 87, 89, 100, 113, 114, 118, 119, 126, 137, 139, "…", 3170, 3170, 3208, 3208, 3209, 3210], "ζ = 1/2*": [24, 38, 44, 56, 58, 70, 72, 80, 92, 97, 104, 116, 117, 119, 122, "…", 3170, 3170, 3170, 3208, 3208, 3209, 3209], "ζ = 1": [24, 36, 39, 46, 56, 60, 70, 75, 87, 100, 103, 114, 118, 119, 126, "…", 3170, 3170, 3208, 3208, 3209, 3210]}, "(0, 0, ζ)": {"ζ = 0": [0, 0, 0, 53, 56, 64, 74, 87, 89, 96, 107, 114, 118, 119, 126, 133, 139, "…", 3170, 3170, 3208, 3208, 3209, 3210], "ζ = 1/4*": [21, 24, 30, 49, 50, 72, 73, 91, 92, 98, 102, 111, 115, 117, 124, "…", 3170, 3170, 3170, 3208, 3208, 3210, 3210], "ζ = 1/2": [29, 29, 45, 45, 67, 67, 80, 80, 100, 100, 102, 102, 115, 115, 121, 121, 147, 147, 149, 149, 162, 162, 173, 173, 189, 189, 209, 209, 231, 231, "…", 3087, 3087, 3170, 3170, 3170, 3170, 3208, 3208, 3210, 3210]}}, "density_of_states": {"bin_width_cm-1": 200, "percent_of_modes": [17, 13, 8, 8, 8, 8, 9, 15, 2, 0, 0, 0, 0, 0, 0, 8, 3]}, "mean_frequency_cm-1": 1021, "mean_frequency_by_element_cm-1": {"Zn": 171, "H": 1669, "C": 876, "O": 540}, "debye_temperature_of_the_mean_frequency_K": 1959, "widest_gap_cm-1": 1351, "branch_groups": [{"branches": 28, "range_cm-1": [0, 215], "kinetic_energy_percent": {"O": 37, "C": 35, "Zn": 16, "H": 11}}, {"branches": 10, "range_cm-1": [223, 299], "kinetic_energy_percent": {"H": 34, "C": 32, "O": 29}}, {"branches": 2, "range_cm-1": [316, 331], "kinetic_energy_percent": {"C": 45, "O": 37, "H": 15}}, {"branches": 4, "range_cm-1": [339, 363], "kinetic_energy_percent": {"O": 65, "C": 28}}, {"branches": 2, "range_cm-1": [389, 402], "kinetic_energy_percent": {"O": 52, "Zn": 24, "C": 22}}, {"branches": 4, "range_cm-1": [428, 448], "kinetic_energy_percent": {"C": 51, "O": 42}}, {"branches": 6, "range_cm-1": [465, 480], "kinetic_energy_percent": {"C": 44, "O": 43, "H": 11}}, {"branches": 2, "range_cm-1": [511, 519], "kinetic_energy_percent": {"O": 64, "C": 27}}, {"branches": 2, "range_cm-1": [600, 608], "kinetic_energy_percent": {"C": 54, "O": 40}}, {"branches": 2, "range_cm-1": [626, 629], "kinetic_energy_percent": {"C": 73, "O": 21}}, {"branches": 2, "range_cm-1": [689, 693], "kinetic_energy_percent": {"C": 64, "O": 26}}, {"branches": 2, "range_cm-1": [702, 704], "kinetic_energy_percent": {"C": 83}}, {"branches": 2, "range_cm-1": [721, 723], "kinetic_energy_percent": {"C": 75, "H": 13, "O": 11}}, {"branches": 2, "range_cm-1": [766, 777], "kinetic_energy_percent": {"O": 49, "C": 44}}, {"branches": 6, "range_cm-1": [813, 825], "kinetic_energy_percent": {"C": 66, "O": 26}}, {"branches": 2, "range_cm-1": [873, 879], "kinetic_energy_percent": {"O": 52, "C": 38}}, {"branches": 2, "range_cm-1": [899, 905], "kinetic_energy_percent": {"H": 58, "C": 41}}, {"branches": 2, "range_cm-1": [915, 918], "kinetic_energy_percent": {"H": 64, "C": 35}}, {"branches": 2, "range_cm-1": [1001, 1003], "kinetic_energy_percent": {"C": 59, "O": 37}}, {"branches": 2, "range_cm-1": [1039, 1046], "kinetic_energy_percent": {"C": 50, "O": 45}}, {"branches": 2, "range_cm-1": [1089, 1092], "kinetic_energy_percent": {"C": 52, "O": 44}}, {"branches": 2, "range_cm-1": [1151, 1152], "kinetic_energy_percent": {"C": 47, "H": 41, "O": 12}}, {"branches": 4, "range_cm-1": [1165, 1168], "kinetic_energy_percent": {"H": 77, "C": 18}}, {"branches": 4, "range_cm-1": [1203, 1207], "kinetic_energy_percent": {"H": 67, "C": 28}}, {"branches": 2, "range_cm-1": [1223, 1237], "kinetic_energy_percent": {"C": 56, "H": 23, "O": 21}}, {"branches": 2, "range_cm-1": [1272, 1273], "kinetic_energy_percent": {"H": 58, "C": 33}}, {"branches": 2, "range_cm-1": [1288, 1296], "kinetic_energy_percent": {"C": 56, "H": 28, "O": 16}}, {"branches": 2, "range_cm-1": [1338, 1357], "kinetic_energy_percent": {"C": 78, "O": 20}}, {"branches": 2, "range_cm-1": [1383, 1387], "kinetic_energy_percent": {"C": 86}}, {"branches": 4, "range_cm-1": [1415, 1451], "kinetic_energy_percent": {"C": 68, "O": 24}}, {"branches": 12, "range_cm-1": [1461, 1496], "kinetic_energy_percent": {"H": 86, "C": 12}}, {"branches": 2, "range_cm-1": [1507, 1510], "kinetic_energy_percent": {"C": 58, "H": 39}}, {"branches": 6, "range_cm-1": [1527, 1620], "kinetic_energy_percent": {"C": 81, "O": 17}}, {"branches": 2, "range_cm-1": [1642, 1652], "kinetic_energy_percent": {"C": 90}}, {"branches": 4, "range_cm-1": [3003, 3005], "kinetic_energy_percent": {"H": 97}}, {"branches": 4, "range_cm-1": [3086, 3088], "kinetic_energy_percent": {"H": 91}}, {"branches": 4, "range_cm-1": [3169, 3170], "kinetic_energy_percent": {"H": 91}}, {"branches": 4, "range_cm-1": [3208, 3210], "kinetic_energy_percent": {"H": 92}}], "zero_point_energy_meV_per_atom": 189.9, "vibrational_free_energy_meV_per_atom": {"50 K": 190, "100 K": 188, "200 K": 182, "298 K": 173, "600 K": 122, "1000 K": 16}, "vibrational_entropy_J_per_K_mol_atoms": {"50 K": 1.4, "100 K": 3.6, "200 K": 7.8, "298 K": 11.4, "600 K": 20.7, "1000 K": 30.0}, "isochoric_heat_capacity_J_per_K_mol_atoms": {"50 K": 2.1, "100 K": 4.5, "200 K": 7.8, "298 K": 10.4, "600 K": 16.3, "1000 K": 20.1}, "isochoric_specific_heat_at_298_K_J_per_g_K": 0.898, "mean_on_site_force_constant_N_per_m": {"Zn": 172, "H": 231, "C": 800, "O": 444}, "rms_displacement_along_one_axis_at_298_K_Å": null, "rms_displacement_along_one_axis_at_0_K_Å": null, "rms_displacement_by_axis_at_298_K_Å": null}, "ground_state": {"method": "r²SCAN+rVV10", "program": "dft", "energy_above_hull_meV_per_atom": 234, "magnetic_order": "none"}, "notes_on_the_results": {"notes": ["No mode is imaginary at the wavevectors that were calculated. Between them the interpolation dips to 9i cm⁻¹ in a few modes, which is probably its own error. Calculated directly at q = (1/5, 1/5, −1/5), where it gave 9i, the lowest mode is 12 cm⁻¹.", "The mode of 24 cm⁻¹ at the zone-boundary point q = (1, 0, 0) is within the calculation's noise of zero, and so might be imaginary.", "The optical frequencies at Γ are without the shift of the longitudinal modes, which takes none above the highest.", "The zone's boundary is listed only where a wave doubles the cell. The softest mode there has 49% of its kinetic energy on C, 28% on O and 14% on H. H moves furthest.", "The displacements are unsettled and may be far off, and the sums at 50 to 200 K are less sure than the rest, since they rest on the longest waves, which the interpolation makes too soft.", "The dispersion's lines are in the reciprocal axes of the conventional cell, and run from Γ up to the wave that doubles the primitive cell. A point with * is interpolated, which is least sure for the lowest branches, and can make a real mode imaginary. At ζ = 0 the longitudinal modes have their shift for that direction. Here the interpolation may well make the lowest modes too soft. Only the lowest and the highest modes are listed, and … stands for the rest."]}, "run_times": {"this_property": ["r²SCAN+rVV10 single point, 418 runs: from 11 s (50 atoms, 48 k-points) to 2.7 min (250 atoms, 9 k-points) on 16 vCPUs, summing to 5.9 h.", "r²SCAN DFPT permittivity and Born charges with their ground state (50 atoms, 32 k-points, further k-points of its own for the field's response): 46 s on 16 vCPUs (Intel Xeon).", "phonopy, phonon spectrum and thermal properties from given force constants (50 atoms): 39 s on 4 vCPUs (AMD EPYC).", "phonopy, phonon density of states from given force constants (50 atoms): 14 s on 4 vCPUs (AMD EPYC).", "phonopy, phonon dispersion from given force constants (50 atoms): 3 s on 4 vCPUs (AMD EPYC).", "Together these used 94 vCPU-hours."]}}